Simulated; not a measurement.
{"material": "amorphous SiO₂/largely crystalline HfO₂ with an oxide layer of 50% Eu and 50% La", "family": "dipole layers between amorphous silica and largely crystalline hafnia", "design": {"dopant": "La", "codopant": "Eu", "share": 50}, "added_cations_1e14_per_cm2": {"Eu": 3.63, "La": 3.63}, "method": "Learned potentials made this structure. NEP89 quenched the two films, and PET-MAD relaxed them, and then, with every mass set to 25 u, melted the middle of the stack at 5000 K, held it at 3200 K for 4.5 ps, cooled it to 1400 K in 9 ps and then to 100 K, and relaxed it. r²SCAN in VASP at 420 eV (PAW, Γ point, dipole correction) then relaxed it for up to 12 steps, towards 0.12 eV/Å. Atoms tagged 0 stayed where the potentials put them, and those tagged 2 moved as one body. A threshold shift is the vacuum step of a blank, which is the same stack with a layer of HfO₂, less this stack's. The learned potential is poor for open 4f shells, so it melted Y in place of Eu, and only the DFT relaxation tells the two apart. There Eu is trivalent, with its 4f electrons held in the core, so their levels are left out of the gap. Our DFT code has no PAW file of Eu, Gd or Yb with 4f in the core, so VASP calculated these cells. The undoped ones are our DFT code's.", "check_against_measurements": "This method missed its check: for six elements, differences between mean shifts were 0.32 V off, where 0.25 was allowed and predicting no change gives 0.44. That supports a large change's direction, and not its size. The other quantities are unchecked. No measured shift was compared for Eu.", "limits": "There is no silicon channel, gate metal or fixed charge, and the layer was put at the interface by hand. The potentials have no explicit long-range electrostatics. PET-MAD's energies favour large dipoles more than r²SCAN's do, so it probably exaggerates differences between layers. The slab's free faces can set its gap. The melt's height is fixed by an assumed volume for each oxide, which the added thickness mostly repeats.", "note": "This is one small glass. Its step scatters from glass to glass by 0.6 to 1.2 V, depending on the layer, so only the mean of many is a prediction. A state's shares are of its weight inside VASP's PAW spheres, and another division would give other shares.", "zero_of_the_shifts": "The blank only adds HfO₂ to HfO₂, which should shift nothing, yet its vacuum step lies 0.26 ± 0.05 V from that of the stack with no layer, for an unknown cause. So the zero of these shifts is unsure by about that much, and those from the blank were mostly more negative than the measured ones.", "threshold_shift_of_all_cells_V": {"mean": -0.536, "standard_error": 0.068, "cells": 127, "mean_from_the_stack_with_no_layer": -0.275}, "r2SCAN": {"vacuum_step_hafnia_less_silica_eV": -0.983, "slab_gap_eV": 3.387, "highest_filled_state_shares": {"O": 0.94, "Si": 0.0, "Hf": 0.04, "La": 0.01, "Eu": 0.01}, "lowest_empty_state_shares": {"O": 0.23, "Si": 0.0, "Hf": 0.77, "La": 0.0, "Eu": 0.0}, "threshold_shift_V": -0.944, "largest_force_left_eV_per_angstrom": 0.327, "dopants": {"Eu": {"effective_coordination_number": 5.65, "oxygen_bond_angstrom": 2.327, "share_of_its_oxygens_on_Si": 0.58, "share_of_its_oxygens_on_Hf": 0.42}, "La": {"effective_coordination_number": 5.26, "oxygen_bond_angstrom": 2.395, "share_of_its_oxygens_on_Si": 0.3, "share_of_its_oxygens_on_Hf": 0.7}}, "Si_O_Si_bridges": 43, "oxygens_on_one_Si": 10, "O_O_bonds": 0}, "structure_from_the_learned_potentials": {"cell_angstrom": [10.5, 10.5, 29.0], "elements": "O O O O Si O O Si Si Si O O Si O O O O Si Si O O O O O Si Si O Si O O O O O Si Si Si O Si Si Si Si O O O O O O Si O O O O O O O O O O Si Si Si O O Si O O Si O O O Si O O O O O Hf O O Hf O O O O Hf O O O O O O O Hf O Hf O Hf O O Hf O O Hf Hf Hf Hf O Hf Hf O O Hf O O Hf O O O O O O Hf Hf O Hf O O O O O Hf Hf Hf O O Hf O Hf O O Hf O O O O La O Eu O Eu O O O O Eu O La Eu O La O O La O", "tags": "10110100000110001001000101100101011111111000110110010101111011101001000121111222212212211111221112221112111221121212212121112112121222221221122211111111111111111111", "positions_angstrom": [[1.638, 5.498, 14.041], [8.428, 9.501, 7.194], [1.207, 2.717, 9.399], [7.892, 5.135, 16.947], [6.46, 1.243, 5.718], [6.879, 6.889, 11.762], [7.334, 5.438, 5.434], [0.918, 10.482, 6.232], [5.293, 10.36, 7.962], [8.407, 6.592, 5.893], [3.147, 2.494, 5.801], [10.146, 3.528, 14.105], [6.408, 8.111, 10.796], [2.041, 4.934, 5.771], [6.105, 4.55, 7.684], [6.341, 0.931, 7.31], [5.305, 0.063, 9.563], [0.314, 2.493, 8.044], [7.405, 8.448, 7.89], [1.911, 9.836, 10.106], [0.814, 1.424, 6.954], [8.409, 8.034, 5.062], [5.873, 8.886, 7.501], [2.406, 6.563, 10.307], [0.693, 5.272, 6.638], [6.295, 0.399, 10.808], [6.438, 4.257, 11.703], [3.574, 0.929, 5.846], [9.287, 2.164, 8.438], [4.682, 5.395, 9.686], [3.861, 0.274, 7.321], [3.222, 9.296, 12.36], [2.281, 0.068, 5.334], [0.681, 9.388, 9.107], [3.738, 9.049, 13.931], [0.43, 4.707, 13.297], [6.758, 9.75, 15.691], [0.994, 6.393, 9.463], [9.178, 1.313, 9.821], [6.041, 5.657, 12.451], [1.958, 10.133, 11.735], [7.872, 6.982, 7.385], [10.147, 10.115, 5.283], [5.003, 0.852, 5.048], [6.484, 9.516, 11.622], [0.274, 7.863, 9.574], [0.218, 3.897, 7.303], [5.335, 3.094, 11.36], [9.481, 0.927, 15.262], [9.927, 5.966, 5.868], [1.153, 6.205, 7.866], [4.864, 7.841, 10.324], [7.592, 0.254, 5.057], [5.008, 8.058, 13.979], [3.555, 4.084, 7.811], [7.694, 0.953, 10.243], [4.408, 6.06, 12.15], [4.055, 3.411, 12.218], [0.462, 3.54, 10.619], [6.264, 4.364, 6.052], [3.994, 6.499, 10.607], [10.012, 10.447, 9.551], [9.936, 5.857, 12.8], [4.898, 4.13, 8.725], [9.781, 2.368, 10.973], [6.743, 2.852, 5.603], [3.355, 4.049, 6.186], [2.16, 1.172, 12.225], [0.94, 9.397, 7.436], [4.732, 4.597, 5.497], [8.635, 9.6, 5.585], [7.398, 8.338, 9.516], [4.548, 9.5, 22.137], [8.393, 8.14, 20.03], [3.418, 7.785, 20.294], [0.937, 4.11, 16.802], [7.698, 2.31, 19.232], [7.317, 0.754, 23.897], [2.019, 9.498, 21.931], [0.777, 2.5, 23.519], [7.317, 7.756, 23.908], [7.35, 2.389, 17.258], [7.317, 4.249, 23.903], [4.874, 4.254, 23.945], [6.901, 9.741, 19.836], [4.873, 7.748, 23.948], [4.552, 2.502, 22.132], [0.786, 8.22, 19.827], [8.011, 10.271, 18.214], [7.977, 4.28, 20.246], [8.004, 7.838, 17.075], [8.947, 8.426, 14.73], [6.022, 2.501, 23.526], [9.795, 9.5, 22.14], [2.47, 3.053, 16.584], [4.046, 4.209, 20.402], [4.231, 2.358, 19.459], [4.875, 0.753, 23.948], [7.268, 6.009, 21.948], [6.02, 9.5, 23.529], [0.801, 0.382, 19.833], [5.643, 8.844, 18.683], [8.77, 9.801, 16.238], [0.772, 6.001, 23.522], [0.738, 2.511, 19.927], [2.392, 9.497, 19.735], [0.757, 4.39, 20.346], [3.434, 7.751, 22.417], [6.016, 6.002, 23.529], [9.669, 2.523, 18.726], [2.56, 8.118, 14.591], [8.681, 7.752, 22.43], [4.924, 6.667, 16.457], [7.267, 9.502, 21.944], [6.022, 4.992, 20.424], [4.551, 6.003, 22.129], [10.129, 4.254, 23.95], [6.046, 6.256, 19.0], [2.07, 7.754, 23.895], [3.46, 0.678, 20.32], [9.797, 6.004, 22.136], [1.291, 6.166, 19.658], [9.839, 9.61, 19.268], [3.216, 9.099, 17.935], [3.437, 4.252, 22.414], [5.732, 1.543, 11.825], [2.287, 2.577, 18.699], [2.024, 2.503, 21.931], [10.365, 9.476, 17.421], [2.07, 4.248, 23.888], [4.241, 7.339, 18.264], [3.439, 0.751, 22.414], [8.685, 4.253, 22.428], [10.13, 0.752, 23.948], [9.8, 2.504, 22.136], [0.775, 9.498, 23.521], [5.949, 3.51, 19.076], [8.687, 0.752, 22.426], [2.07, 0.749, 23.885], [10.15, 6.187, 18.57], [8.266, 6.503, 18.393], [2.021, 6.007, 21.935], [10.128, 7.749, 23.952], [7.272, 2.507, 21.942], [1.892, 1.897, 15.064], [0.318, 7.738, 13.719], [4.062, 10.48, 14.638], [3.709, 6.12, 14.525], [4.349, 2.235, 17.408], [6.854, 7.587, 15.149], [0.55, 9.789, 12.496], [8.556, 0.647, 20.379], [3.834, 3.947, 15.377], [0.204, 5.066, 10.031], [0.232, 1.452, 13.601], [2.772, 5.986, 18.367], [5.828, 4.215, 16.79], [3.6, 1.93, 13.663], [5.211, 2.914, 9.726], [5.18, 0.002, 16.96], [5.961, 1.041, 19.538], [6.142, 5.591, 14.052], [9.408, 3.318, 16.39], [1.115, 3.777, 12.065]]}, "structure_after_r2SCAN": {"cell_angstrom": [10.5, 10.5, 29.0], "elements": "O O O O Si O O Si Si Si O O Si O O O O Si Si O O O O O Si Si O Si O O O O O Si Si Si O Si Si Si Si O O O O O O Si O O O O O O O O O O Si Si Si O O Si O O Si O O O Si O O O O O Hf O O Hf O O O O Hf O O O O O O O Hf O Hf O Hf O O Hf O O Hf Hf Hf Hf O Hf Hf O O Hf O O Hf O O O O O O Hf Hf O Hf O O O O O Hf Hf Hf O O Hf O Hf O O Hf O O O O La O Eu O Eu O O O O Eu O La Eu O La O O La O", "tags": "10110100000110001001000101100101011111111000110110010101111011101001000121111222212212211111221112221112111221121212212121112112121222221221122211111111111111111111", "positions_angstrom": [[1.372, 5.566, 13.998], [8.428, 9.501, 7.194], [1.2, 2.702, 9.403], [7.558, 5.261, 16.662], [6.46, 1.243, 5.718], [6.8, 6.849, 11.757], [7.334, 5.438, 5.434], [0.918, 10.482, 6.232], [5.293, 10.36, 7.962], [8.407, 6.592, 5.893], [3.147, 2.494, 5.801], [9.871, 3.625, 13.991], [6.383, 8.09, 10.787], [2.041, 4.934, 5.771], [6.105, 4.55, 7.684], [6.341, 0.931, 7.31], [5.292, 0.052, 9.558], [0.314, 2.493, 8.044], [7.405, 8.448, 7.89], [1.87, 9.85, 10.02], [0.814, 1.424, 6.954], [8.409, 8.034, 5.062], [5.873, 8.886, 7.501], [2.372, 6.583, 10.268], [0.693, 5.272, 6.638], [6.266, 0.379, 10.812], [6.391, 4.218, 11.666], [3.574, 0.929, 5.846], [9.287, 2.164, 8.438], [4.668, 5.403, 9.656], [3.861, 0.274, 7.321], [3.194, 9.389, 12.217], [2.281, 0.068, 5.334], [0.629, 9.369, 9.08], [3.636, 9.058, 13.786], [0.208, 4.774, 13.209], [6.539, 9.692, 15.599], [0.952, 6.388, 9.454], [9.141, 1.288, 9.796], [5.942, 5.605, 12.408], [1.879, 10.177, 11.636], [7.872, 6.982, 7.385], [10.147, 10.115, 5.283], [5.003, 0.852, 5.048], [6.478, 9.495, 11.613], [0.214, 7.848, 9.545], [0.218, 3.897, 7.303], [5.29, 3.061, 11.31], [9.14, 1.046, 15.103], [9.927, 5.966, 5.868], [1.153, 6.205, 7.866], [4.844, 7.847, 10.28], [7.592, 0.254, 5.057], [4.886, 8.05, 13.873], [3.555, 4.084, 7.811], [7.663, 0.947, 10.25], [4.328, 6.041, 12.082], [3.962, 3.424, 12.065], [0.433, 3.523, 10.607], [6.264, 4.364, 6.052], [3.958, 6.515, 10.552], [9.942, 10.41, 9.511], [9.766, 5.922, 12.622], [4.898, 4.13, 8.725], [9.752, 2.34, 10.952], [6.743, 2.852, 5.603], [3.355, 4.049, 6.186], [2.001, 1.227, 12.079], [0.94, 9.397, 7.436], [4.732, 4.597, 5.497], [8.635, 9.6, 5.585], [7.388, 8.322, 9.515], [4.242, 9.403, 21.917], [8.109, 8.055, 19.856], [3.124, 7.72, 20.107], [0.724, 4.056, 16.692], [7.416, 2.202, 19.035], [7.011, 0.657, 23.676], [1.713, 9.401, 21.711], [0.471, 2.403, 23.299], [7.01, 7.659, 23.688], [7.098, 2.407, 17.08], [7.01, 4.152, 23.683], [4.567, 4.157, 23.725], [6.624, 9.657, 19.649], [4.567, 7.651, 23.728], [4.246, 2.405, 21.912], [0.475, 8.128, 19.566], [7.712, 10.286, 18.047], [7.688, 4.18, 20.06], [7.919, 7.907, 17.03], [8.762, 8.518, 14.616], [5.716, 2.404, 23.305], [9.489, 9.403, 21.92], [2.196, 2.928, 16.476], [3.747, 4.115, 20.2], [3.955, 2.252, 19.302], [4.569, 0.656, 23.728], [6.962, 5.912, 21.728], [5.714, 9.403, 23.309], [0.499, 0.294, 19.693], [5.402, 8.712, 18.517], [8.52, 9.899, 16.08], [0.465, 5.904, 23.301], [0.446, 2.415, 19.769], [2.076, 9.411, 19.546], [0.473, 4.296, 20.142], [3.128, 7.654, 22.196], [5.71, 5.904, 23.309], [9.385, 2.439, 18.567], [2.404, 8.162, 14.386], [8.375, 7.655, 22.21], [4.647, 6.609, 16.344], [6.96, 9.405, 21.724], [5.729, 4.884, 20.237], [4.244, 5.906, 21.909], [9.823, 4.157, 23.73], [5.763, 6.138, 18.815], [1.764, 7.657, 23.675], [3.162, 0.567, 20.119], [9.491, 5.907, 21.916], [0.968, 6.065, 19.446], [9.552, 9.562, 19.064], [2.953, 9.017, 17.771], [3.13, 4.155, 22.193], [5.683, 1.526, 11.81], [2.003, 2.46, 18.558], [1.717, 2.406, 21.711], [10.141, 9.642, 17.243], [1.764, 4.151, 23.668], [3.949, 7.274, 18.128], [3.132, 0.654, 22.194], [8.378, 4.156, 22.208], [9.824, 0.655, 23.728], [9.493, 2.407, 21.916], [0.469, 9.401, 23.3], [5.667, 3.389, 18.932], [8.381, 0.655, 22.205], [1.764, 0.652, 23.664], [9.819, 6.023, 18.385], [7.969, 6.489, 18.25], [1.714, 5.91, 21.715], [9.822, 7.652, 23.732], [6.966, 2.41, 21.722], [1.596, 1.839, 14.942], [0.119, 7.787, 13.634], [3.909, 10.476, 14.541], [3.506, 6.101, 14.398], [4.078, 2.146, 17.262], [6.745, 7.469, 15.117], [0.479, 9.768, 12.372], [8.269, 0.549, 20.191], [3.547, 3.842, 15.246], [0.187, 5.042, 10.0], [-0.046, 1.508, 13.412], [2.477, 5.927, 18.199], [5.554, 4.169, 16.643], [3.418, 1.992, 13.606], [5.225, 2.889, 9.677], [4.915, -0.079, 16.828], [5.667, 0.933, 19.354], [5.963, 5.479, 14.004], [9.152, 3.394, 16.27], [1.008, 3.788, 12.081]]}, "run_times": ["melt and quench of 2 cells with the learned potential PET-MAD, 64 runs (164 atoms): 2,066 to 4,894 s each on 4 vCPUs (AMD EPYC, Intel Xeon).", "r²SCAN relaxation in VASP, 127 runs (164 atoms): 2,316 to 6,812 s each on 16 vCPUs (AMD EPYC, Intel Xeon).", "HSE06 single point in VASP, 4 runs (164 atoms): 1,960 to 2,099 s each on 16 vCPUs (AMD EPYC)."]}